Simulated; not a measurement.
{"formula": "Fe3B2", "space_group": "Immm", "property": "magnetic moments under pressure", "method": {"name": "r²SCAN, from cells of slightly less and more volume with the shape and atoms relaxed, at 0 K", "program": "dft", "known_error": "In our tests of r²SCAN on three strongly magnetic metals, the net moment's fall with pressure was within 12% of the measured one in two of them, but three times too small in YFe₂, and in 29 crystals whose d ln m/d ln V was 1 or more, another meta-GGA found no magnetic order in half, and typically differed by a factor of two in the rest."}, "notes": ["The remaining notes are on the crystal's structure and ground state.", "r²SCAN puts the magnetic metals Cr, Fe and Co too low in energy beside many of their compounds, so one that has been made can seem unstable, most of all where that element is among its competing phases.", "r²SCAN can give a metal moments that are too large, or that the real one lacks, and can choose the wrong order."], "caution": "The crystal's structure or ground state is in some doubt; see the notes after the results.", "structure": {"cell": {"a": 3.021, "b": 4.556, "c": 6.507}, "sites": [["Fe", "2a", 0, 0, 0], ["Fe", "4j", 0.5, 0, 0.2933], ["B", "4h", 0, 0.1898, 0.5]], "relaxed_in": "r²SCAN", "starting_structure": "a calculated one from the Alexandria database"}, "values": {"log_moment_slope_with_log_volume": 0.93, "hydrostatic_bulk_modulus_GPa": 221}, "ground_state": {"method": "r²SCAN", "program": "dft", "energy_above_hull_meV_per_atom": 85, "magnetic_order": "ferromagnetic"}, "notes_on_the_results": {"notes": ["With 2% less and more volume (steps of 0.02 in ln V), and the shape and atoms relaxed, in the same magnetic order, the pressure changes by +4.54 and −4.29 GPa, which is a bulk modulus of 221 GPa. Each 1% of volume changes a by 0.29%, b by 0.32% and c by 0.38%.", "The integral of the spin density's size, which is 1.58 μB per atom, changes by −2.00% when squeezed and by +1.74% when stretched, so d ln m/d ln V is 0.93. The net moment changes by −0.133 and +0.108 μB per formula unit.", "The remaining notes are on the crystal's structure and ground state.", "The crystal lies 85 meV per atom above another structure of this formula, one from OQMD in space group P4/mbm."]}, "run_times": {"this_property": ["r²SCAN relaxation in a fixed cell, 6 runs (5 atoms, 2,048 k-points, spin-polarised): from 9 s to 42 s (both of those: 3 steps) on 16 vCPUs, summing to 2.1 min."]}}